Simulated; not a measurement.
{"formula": "AgAuIn2O4", "space_group": "P-6m2", "property": "point defect", "of": {"defect": "O vacancy", "site": ["O", "2h", "1/3", "2/3", 0.336]}, "method": {"name": "HSE06 supercell at one k-point, with the atoms held where r²SCAN left them after a search in PBEsol, and corrected for its size", "program": "VASP 6.6.1, with our DFT code for the band gap and the permittivities, and pydefect 0.10.1 for the correction", "known_error": "Seven anion vacancies' levels were 0.5 eV from measured ones on average; those tests had no host whose gap r²SCAN closes."}, "notes": ["The remaining notes are on the crystal's structure and ground state.", "r²SCAN puts Cu's and Ag's filled d levels too high, so such a compound's gap is typically 0.8 to 1.5 eV too narrow, and can close."], "caution": "Some of these results are doubtful; see the notes after them.", "values": {"host_band_gap_eV": 0.73, "stable_charges": [0], "further_charges_may_be_stable": true, "transition_levels": []}, "structure": {"cell": {"a": 3.301, "c": 12.506}, "sites": [["Ag", "1a", 0, 0, 0], ["Au", "1d", "1/3", "2/3", 0.5], ["In", "2i", "2/3", "1/3", 0.2519], ["O", "2g", 0, 0, 0.1667], ["O", "2h", "1/3", "2/3", 0.336]], "relaxed_in": "r²SCAN", "starting_structure": "a calculated one from the Open Quantum Materials Database"}, "ground_state": {"method": "r²SCAN", "program": "our DFT code", "energy_above_hull_meV_per_atom": 19, "magnetic_order": "none"}, "notes_on_the_results": {"notes": ["Charges from +2 to 0 were calculated, in a supercell of 72 atoms whose images lie 9.9 Å apart. There, at one mean-value k-point, away from Γ, VASP relaxed seven defect structures with PBEsol, and then, with r²SCAN, the best at each charge that the defect held. A relaxation stops, often at its first step in the second functional, once it is predicted to gain under 4 meV more in the first or 8 meV in the second, and that gain is counted. One that runs out of steps may have up to 50 meV left. The size correction (after Kumagai and Oba) uses a static permittivity of 7.4 to 8.8 by axis, from our DFT code's perturbation theory with r²SCAN. That functional gives this crystal next to no gap, so the permittivity is a rough one, from a coarse k-mesh that avoids the points of high symmetry, and with the response to a field in HSE06. Of two sites it is on the one that is lowest at a charge of +2, by 0.10 eV in PBEsol. Its other charges were started only there, and on another site its levels may differ.", "VASP then ran HSE06 on one of the defect's structures and on the perfect cell, with the atoms held. Those are the states that were stable in r²SCAN or might become so, and the hybrid hasn't tested any other charge. The valence-band top is the perfect cell's highest level, moved by r²SCAN's step from its k-point to the true top, and the gap of 0.7 eV is HSE06's by our DFT code. Spin–orbit coupling is left out, and may narrow that gap by up to a few tenths of an eV.", "The defect is neutral at every Fermi level, with no level found in the gap. No positive state was found to be stable in the gap. No negative state was found to be stable in the gap.", "Counting from the valence-band top, the study from r²SCAN's energies, in the same gap, has no level in the gap.", "At a charge of 0, its nearest Au (at first 2.05 Å away) moves about 0.85 Å inwards, and its 3 nearest In (at first 2.18 Å away) move about 0.05 Å inwards.", "No run was made at a negative charge, since the search stops where PBEsol shows no level of the defect's own for more electrons, so such a state isn't ruled out.", "In r²SCAN the crystal's bands meet or nearly do, so its step to the valence-band top is rough.", "The remaining notes are on the crystal's structure and ground state.", "Spin–orbit coupling takes the ground state's density of states at the Fermi level from 0.02 to 0.11 per eV per atom."]}, "run_times": {"this_property": ["Our DFT code, r²SCAN single point (8 atoms, 98 k-points): 6 s on 4 vCPUs (AMD EPYC).", "Our DFT code, HSE06 single point with band energies (8 atoms, 192 k-points, bands at 4 k-points): 58 s on 16 vCPUs (AMD EPYC).", "Our DFT code, HSE06 single point (8 atoms, 192 k-points): 23 s on 16 vCPUs (AMD EPYC).", "Our DFT code, r²SCAN single point with band energies (8 atoms, 243 k-points, bands at 4 k-points): 11 s on 4 vCPUs (AMD EPYC).", "Our DFT code, r²SCAN DFPT permittivity and Born charges with their ground state (8 atoms, 98 k-points): 4.7 min on 4 vCPUs (AMD EPYC).", "Our DFT code, HSE06 DFPT permittivity and Born charges with their ground state (8 atoms, 98 k-points): 16 min on 16 vCPUs (AMD EPYC).", "Our DFT code, r²SCAN DFPT Γ-point phonons with their ground state (8 atoms, 98 k-points): 22 min on 4 vCPUs (AMD EPYC).", "pydefect, finite-size charge corrections, 5 runs: 2 to 3 s each on 4 vCPUs (AMD EPYC), summing to 13 s.", "Its runs, timed or not, include those on the perfect crystal, and the semilocal search for the defect's structures."]}}